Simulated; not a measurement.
{"title": "Dissociative adsorption, on bare InAs(110): H₂ dissociates at a bond to H", "sort": "dissociative adsorption", "process": "Steps of this sort occur in chemical vapour and atomic layer deposition. These molecules and this surface are one of many combinations that were calculated for comparison, and need not be a working process.", "equation": "H₂ → H* + H*", "notation": "A star marks what is bound to the surface.", "surface": "bare InAs(110)", "molecules": ["H₂, hydrogen"], "series": [{"series": "on several surfaces: H₂ dissociates at a bond to H", "what_changes": "the surface", "here": "bare InAs(110)"}, {"series": "on bare InAs(110): HY dissociates at a bond to H", "what_changes": "the molecule HY", "here": "H₂"}], "method": {"slab": "The slab was cut from the bulk crystal, with 5 atomic layers and a bare, relaxed back. The lowest 2 are held. The cell has r²SCAN+rVV10's own lattice constants. For this record DFT relaxed all but the 24 held atoms of the slab's 60 (In₃₀As₃₀), in a periodic cell of 12.90 by 12.16 Å at 90° (1.57 nm²) that is 27.5 Å high.", "dft": "Plane-wave PAW DFT in our DFT code, with a cutoff of 510 eV (around which the plane waves fade out), a 2×2 mesh of k-points shifted from Γ by 0.5 and 0.5 of a step, Gaussian smearing of 0.01 eV and a dipole correction. Each gas is one molecule in a box, at the same cutoff. Structures were converged on r²SCAN+rVV10's own forces, to 0.03 eV/Å unless a doubt says otherwise, by our optimiser, in which a learned potential only chooses the next point. Each energy is then a single point with a search for lower electronic states, magnetic ones included. The values in HSE06-D3(BJ), rev-vdW-DF2, RPBE and ωB97M-V are such single points on r²SCAN+rVV10's structures, and not those methods' own minima or saddles. RPBE has no dispersion term, so can put a state that dispersion binds, as it does a large adsorbed molecule, far too high.", "search": "Paths were searched with the potential PET-MAD (PET-MAD-S 1.6, learned from r²SCAN without spin), with D3(BJ) added. From 2 choices of reacting atoms it relaxed 192 poses with the bonds half made, tried to climb from 4 of them to saddles, and drove the bonds from 20 other starts, and found 23 paths, repeats included. The choices were of these sorts: with the molecule's H brought to an As atom bonded to three In, and its H to an In atom bonded to three As, across the bond between those; with the molecule's H brought to an As atom bonded to four In, and its H to an In atom bonded to three As, across the bond between those. A second learned potential made 120 further searches for saddles and relaxed 200 poses of the adsorbed gas. 2 of the lowest paths were then tried in DFT. The record gives one that runs downhill from the gas if there is one, and otherwise the lowest, preferring those without side reactions. Each saddle has a negative curvature in DFT, and was followed down on both sides. A lower path, or another reaction altogether, may exist. Any barrier between the gas and the path's start wasn't searched for in DFT.", "zero_point_terms": "They are harmonic, from the vibrations of 8 atoms at and around the reacting bonds, with all the others held. Each is for r²SCAN+rVV10's own states, and needn't suit a method whose value is between others.", "warnings": "The optimiser's points go through the program's interface for dynamics, which can warn of a trajectory's energy whenever the search jumps to an unrelated structure. A real change of electronic state at a given structure shows against its single point, and is then listed as a doubt."}, "known_errors": ["This sort of step missed our check against measurements. Against 2 measured activation energies of water's and methanol's sticking on Si(001), with zero-point terms added, r²SCAN+rVV10 was off by 0.45 eV on average (123% of their mean size), and too low in each. On the same structures the error was 0.27 eV (74%) in HSE06-D3(BJ), 0.33 eV (92%) in rev-vdW-DF2, 0.15 eV (40%) in RPBE. An apparent activation energy of sticking is only a rough measure of the saddle's energy from the gas. No precursor was checked.", "In 97 random steps of this kind, searched with one potential, a second search with twice the tries found a path more than 0.1 eV lower, or one with no barrier, in 16, where barriers averaged 0.9 eV. Three slower ones hadn't ended, and neither search can find a mechanism that wasn't among its routes.", "On our structures, mostly of non-metals, VASP's single points repeated 133 of r²SCAN+rVV10's barriers to 0.008 eV on average (1% of their mean size), and 159 reaction energies to 0.012 eV (1%). A finer k-mesh moved such values by under 0.01 eV on average (under 1%), and by 0.17 eV at most.", "Energies are electronic ones, extrapolated to no smearing, with no zero-point, thermal or entropy terms and no spin–orbit coupling. They hold for this slab and coverage, and the slab's size wasn't varied for this case."], "reacting_bonds": {"site_and_mechanism": "with the molecule's H brought to an As atom bonded to three In, and its H to an In atom bonded to three As, across the bond between those", "bonds_to_form": ["H62–As55", "H61–In49"], "bonds_to_break": ["H62–H61"], "bonds_free_to_break_or_stay": ["As55–In49"]}, "outcome": "One saddle was found on the path.", "values": [{"quantity": "barrier", "definition": "The energy of the saddle less that of the path's start.", "eV": {"r²SCAN+rVV10": 1.49, "HSE06-D3(BJ)": 1.55, "rev-vdW-DF2": 1.5, "RPBE": 1.55, "ωB97M-V": 1.73}, "agreement": "The slab's 4 methods with dispersion span 0.24 eV, or 16% of r²SCAN+rVV10's value.", "zero_point_term_to_add_eV": {"r²SCAN+rVV10": -0.04}}, {"quantity": "saddle's energy from the gas", "definition": "The energy of the saddle less that of the reactants apart. It's negative where the saddle lies below the gas's level.", "eV": {"r²SCAN+rVV10": 1.41, "HSE06-D3(BJ)": 1.44, "rev-vdW-DF2": 1.45, "RPBE": 1.6, "ωB97M-V": 1.62}, "agreement": "The slab's 4 methods with dispersion agree on the sign, and span 0.21 eV, or 15% of r²SCAN+rVV10's value. RPBE, without dispersion, has the same sign as r²SCAN+rVV10.", "zero_point_term_to_add_eV": {"r²SCAN+rVV10": 0.01}}, {"quantity": "reverse barrier", "definition": "The energy of the saddle less that of the path's end.", "eV": {"r²SCAN+rVV10": 0.98, "HSE06-D3(BJ)": 1.06, "rev-vdW-DF2": 0.91, "RPBE": 0.84, "ωB97M-V": 1.28}, "agreement": "The slab's 4 methods with dispersion span 0.37 eV, or 38% of r²SCAN+rVV10's value.", "zero_point_term_to_add_eV": {"r²SCAN+rVV10": -0.07}}, {"quantity": "largest rise", "definition": "Each method's own largest rise from one state to a later one, between the reactants and the products, among the states that it calculated. In r²SCAN+rVV10 it's from the path's start to the saddle.", "eV": {"r²SCAN+rVV10": 1.49, "HSE06-D3(BJ)": 1.55, "rev-vdW-DF2": 1.5, "RPBE": 1.6, "ωB97M-V": 1.73}, "agreement": "The slab's 4 methods with dispersion span 0.24 eV, or 16% of r²SCAN+rVV10's value.", "zero_point_term_to_add_eV": {"r²SCAN+rVV10": -0.04}}, {"quantity": "adsorption energy", "definition": "The energy of the path's start less that of the reactants apart. It's negative where the gas binds, before it reacts. Only places near the reacting sites were searched.", "eV": {"r²SCAN+rVV10": -0.08, "HSE06-D3(BJ)": -0.11, "rev-vdW-DF2": -0.06, "RPBE": 0.05, "ωB97M-V": -0.11}, "agreement": "The slab's 4 methods with dispersion agree on the sign, and span 0.05 eV. RPBE, without dispersion, has the opposite sign to r²SCAN+rVV10.", "zero_point_term_to_add_eV": {"r²SCAN+rVV10": 0.06}}, {"quantity": "reaction energy", "definition": "The energy of the path's end less that of the reactants apart. It's negative where the step releases energy. The product is the minimum in which this path ends, and may not be the lowest.", "eV": {"r²SCAN+rVV10": 0.43, "HSE06-D3(BJ)": 0.37, "rev-vdW-DF2": 0.53, "RPBE": 0.76, "ωB97M-V": 0.34}, "agreement": "The slab's 4 methods with dispersion agree on the sign, and span 0.19 eV, or 44% of r²SCAN+rVV10's value. RPBE, without dispersion, has the same sign as r²SCAN+rVV10.", "zero_point_term_to_add_eV": {"r²SCAN+rVV10": 0.09}}, {"quantity": "reaction energy to the lowest product found", "definition": "The same equation's energy, to the lowest product of a separate search over sites and conformers, which a learned potential proposed and DFT relaxed. No path to that product was calculated. This case's series take this value. Its route or site, before it relaxed: with the molecule's H brought to an As atom bonded to three In, and its H to an In atom bonded to three As, across the bond between those. In it In49 is bonded to H61, As59, As43 and As55; As55 is bonded to H62, In51, In40 and In49; H61 is bonded to In49; H62 is bonded to As55.", "eV": {"r²SCAN+rVV10": 0.07, "HSE06-D3(BJ)": 0.01, "rev-vdW-DF2": 0.21, "RPBE": 0.36, "ωB97M-V": -0.04}, "agreement": "The slab's 4 methods with dispersion disagree on the sign, and span 0.25 eV. RPBE, without dispersion, has the same sign as r²SCAN+rVV10."}], "rate_constants": {"about": "log₁₀ of rates in s⁻¹ over one saddle at one site, by harmonic transition-state theory. Each takes its method's energies, and r²SCAN+rVV10's quantum vibrations of the atoms that the zero-point terms cover, with those under 50 cm⁻¹ raised to that. The spread is that of the methods with dispersion. It isn't the whole error, since tunnelling, other paths, anharmonic motion and the other atoms' entropy are left out. None is given where a barrier is too low for the theory, or from a molecule that the method binds by under 3kT. They haven't been checked against measurements, and aren't rates of growth or etching.", "tables": [{"of": "From the gas over the saddle. It's for a free site and an ideal gas at 1 Torr, and holds while adsorbed molecules mostly desorb again. None is given where they would mostly fill the site.", "rates": [{"celsius": 100, "log10_per_second": {"r²SCAN+rVV10": -14.4, "HSE06-D3(BJ)": -14.8, "rev-vdW-DF2": -14.9, "RPBE": -17.0, "ωB97M-V": -17.2}, "spread_in_decades": 2.8}, {"celsius": 200, "log10_per_second": {"r²SCAN+rVV10": -10.5, "HSE06-D3(BJ)": -10.8, "rev-vdW-DF2": -10.9, "RPBE": -12.5, "ωB97M-V": -12.7}, "spread_in_decades": 2.2}, {"celsius": 300, "log10_per_second": {"r²SCAN+rVV10": -7.9, "HSE06-D3(BJ)": -8.2, "rev-vdW-DF2": -8.3, "RPBE": -9.6, "ωB97M-V": -9.8}, "spread_in_decades": 1.9}, {"celsius": 400, "log10_per_second": {"r²SCAN+rVV10": -6.1, "HSE06-D3(BJ)": -6.3, "rev-vdW-DF2": -6.4, "RPBE": -7.6, "ωB97M-V": -7.7}, "spread_in_decades": 1.6}]}, {"of": "Backwards from the path's end over the saddle.", "rates": [{"celsius": 100, "log10_per_second": {"r²SCAN+rVV10": 0.4, "HSE06-D3(BJ)": -0.6, "rev-vdW-DF2": 1.4, "RPBE": 2.3, "ωB97M-V": -3.6}, "spread_in_decades": 5.0}, {"celsius": 200, "log10_per_second": {"r²SCAN+rVV10": 3.1, "HSE06-D3(BJ)": 2.2, "rev-vdW-DF2": 3.8, "RPBE": 4.6, "ωB97M-V": -0.1}, "spread_in_decades": 3.9}, {"celsius": 300, "log10_per_second": {"r²SCAN+rVV10": 4.8, "HSE06-D3(BJ)": 4.1, "rev-vdW-DF2": 5.4, "RPBE": 6.0, "ωB97M-V": 2.2}, "spread_in_decades": 3.2}, {"celsius": 400, "log10_per_second": {"r²SCAN+rVV10": 6.0, "HSE06-D3(BJ)": 5.4, "rev-vdW-DF2": 6.5, "RPBE": 7.1, "ωB97M-V": 3.8}, "spread_in_decades": 2.7}]}]}, "states": {"about": "All of these are r²SCAN+rVV10's, unless a key names another method. An atom's number is its place in the cell, and a bonded neighbour is any atom within about 1.3 times the sum of the covalent radii, which at a saddle can be a mere contact. Energies count from the surface before the step, with any arriving gas far away. An imaginary wavenumber is from DFT's curvature along a direction that the optimiser's model gave, so its size is a lower limit. Stiff vibrations are the harmonic ones above 1300 cm⁻¹, of the atoms around the reacting bonds alone. A slab's gap and edges are those of the whole thin slab at its k-points, surface states and underside included, so they aren't the material's own. Those points omit Γ, so they can overstate even the slab's gap, and serve only to compare states. Where a molecule has no bound empty level, its LUMO is a state of its box. The dipole is the whole cell's, and is positive where its positive end is on top.", "in_order": [{"state": "the surface before the step", "is": "a minimum", "lengths_Å": {"As55–In49": 2.61}, "bonded_neighbours_Å": {"In49": "As43 2.60, As55 2.61, As59 2.61", "As55": "In51 2.61, In49 2.61, In40 2.66"}, "bader_charges_e": {"In49": 0.74, "As55": -0.68}, "gap_eV": {"r²SCAN+rVV10": 1.69, "HSE06-D3(BJ)": 2.0}, "band_edges_from_the_vacuum_eV": {"r²SCAN+rVV10": {"highest_filled": -5.4, "lowest_empty": -3.71}, "HSE06-D3(BJ)": {"highest_filled": -5.54, "lowest_empty": -3.54}}, "dipole_e_Å": 0.0}, {"state": "the arriving gas", "is": "a molecule of H₂", "lengths_Å": {"H62–H61": 0.74}, "stiff_vibrations_per_cm": [4432], "bonded_neighbours_Å": {"H61": "H62 0.74", "H62": "H61 0.74"}, "bader_charges_e": {"H61": 0.0, "H62": 0.0}, "homo_lumo_gap_eV": {"r²SCAN+rVV10": 10.91, "HSE06-D3(BJ)": 11.49}}, {"state": "the path's start", "is": "a minimum", "energy_eV": -0.08, "lengths_Å": {"H62–As55": 3.9, "H61–In49": 2.89, "H62–H61": 0.75, "As55–In49": 2.61}, "stiff_vibrations_per_cm": [4329], "bonded_neighbours_Å": {"In49": "As43 2.61, As59 2.61, As55 2.61", "As55": "In51 2.61, In49 2.61, In40 2.66", "H61": "H62 0.75", "H62": "H61 0.75"}, "bader_charges_e": {"In49": 0.77, "As55": -0.69, "H61": 0.0, "H62": -0.01, "sum over the atoms from the gas": -0.01}, "gap_eV": {"r²SCAN+rVV10": 1.69, "HSE06-D3(BJ)": 2.0}, "dipole_e_Å": 0.04}, {"state": "the saddle", "is": "a saddle", "energy_eV": 1.41, "lengths_Å": {"H62–As55": 1.8, "H61–In49": 1.87, "H62–H61": 1.14, "As55–In49": 3.11}, "angles_deg": {"H61–H62–As55": 169, "In49–As55–H62": 38, "H62–H61–In49": 81, "As55–In49–H61": 67}, "imaginary_wavenumber_per_cm": 1172, "stiff_vibrations_per_cm": [1456], "bonded_neighbours_Å": {"In49": "H61 1.87, H62 2.03, As59 2.57, As43 2.58, As55 3.11", "As55": "H62 1.80, In51 2.60, In40 2.65, In49 3.11", "H61": "In49 1.87", "H62": "As55 1.80, In49 2.03"}, "bader_charges_e": {"In49": 0.85, "As55": -0.62, "H61": -0.3, "H62": 0.02, "sum over the atoms from the gas": -0.29}, "gap_eV": {"r²SCAN+rVV10": 1.69, "HSE06-D3(BJ)": 2.0}, "dipole_e_Å": -0.05}, {"state": "the path's end", "is": "a minimum", "energy_eV": 0.43, "lengths_Å": {"H62–As55": 1.52, "H61–In49": 1.73, "H62–H61": 3.86, "As55–In49": 2.83}, "stiff_vibrations_per_cm": [1759, 2151], "bonded_neighbours_Å": {"In49": "H61 1.73, As59 2.61, As43 2.66, As55 2.83", "As55": "H62 1.52, In51 2.64, In40 2.66, In49 2.83", "H61": "In49 1.73", "H62": "As55 1.52"}, "bader_charges_e": {"In49": 0.91, "As55": -0.36, "H61": -0.33, "H62": -0.25, "sum over the atoms from the gas": -0.58}, "gap_eV": {"r²SCAN+rVV10": 1.72, "HSE06-D3(BJ)": 2.04}, "dipole_e_Å": 0.0}]}, "structures": {"about": "Positions in Å of the reacting groups and the atoms that hold them, with the vacuum along +z. The slab is periodic in its plane, so two bonded atoms may be printed a cell apart. The minima and saddles are r²SCAN+rVV10's.", "the path's start": "In40 6.45 3.00 12.81; As43 4.30 -1.55 12.69; In49 4.29 0.41 14.41; In51 8.60 0.43 14.40; As55 6.44 1.71 15.13; As59 2.15 1.72 15.12; H61 3.94 -1.67 16.38; H62 4.50 -1.28 16.70", "the saddle": "In40 6.40 2.92 12.81; As43 4.32 -1.57 12.62; In49 3.97 0.10 14.55; In51 8.65 0.49 14.43; As55 6.52 1.76 15.18; As59 2.12 1.78 15.15; H61 4.93 -0.55 16.02; H62 5.66 0.27 15.68", "the path's end": "In40 6.45 3.09 12.68; As43 4.24 -1.52 12.75; In49 3.97 -0.14 15.01; In51 8.86 0.34 14.40; As55 6.40 1.26 14.61; As59 2.15 1.74 15.17; H61 4.28 -1.14 16.39; H62 6.25 0.33 13.42"}, "run_times": ["search for the step's paths with the learned potential PET-MAD and D3(BJ) (62 atoms): 824 s on 16 vCPUs (AMD EPYC).", "first guesses at the step's saddles with the learned potential PET-MAD and D3(BJ) (62 atoms): 120 s on 16 vCPUs (Intel Xeon).", "searches for saddles and their ends with a learned potential, and not DFT, 3 runs (62 atoms): 2 to 22 s each on one shared H100.", "turning groups about their bonds, with no energies: 2 s on 4 vCPUs (AMD EPYC).", "relaxations with a learned potential, and not DFT, 2 runs (62 atoms): 10 to 39 s each on one shared H100.", "checks of the proposed structures with the learned potential PET-MAD and D3(BJ), 2 runs (62 atoms): 12 to 36 s each on 8 vCPUs (AMD EPYC, Intel Xeon).", "r²SCAN+rVV10 relaxation in our DFT code, with the learned potential PET-MAD choosing the steps, 7 runs (60 to 62 atoms): 49 to 491 s each on 16 vCPUs (AMD EPYC, Intel Xeon).", "r²SCAN+rVV10 single point in our DFT code, with a search for lower electronic states, 10 runs (60 to 62 atoms): 115 to 582 s each on 16 vCPUs (AMD EPYC, AMD EPYC 9755, Intel Xeon, Intel Xeon 6975P-C, Intel Xeon Platinum 8375C).", "r²SCAN+rVV10 relaxation of a molecule in our DFT code, with the learned potential PET-MAD choosing the steps (2 atoms): 11 s on 8 vCPUs (AMD EPYC).", "r²SCAN+rVV10 single point of a molecule in our DFT code, with a search for lower electronic states (2 atoms): 13 s on 8 vCPUs (AMD EPYC).", "r²SCAN+rVV10 search for saddles and their ends in our DFT code, with the learned potential PET-MAD choosing the steps (62 atoms): 1,256 s on 16 vCPUs (Intel Xeon).", "search for the lowest product with the learned potential PET-MAD and D3(BJ) (62 atoms): 174 s on 16 vCPUs (AMD EPYC).", "rev-vdW-DF2 single point in our DFT code, with a search for lower electronic states, 2 runs (60 to 62 atoms): 76 to 140 s each on 16 vCPUs (AMD EPYC, AMD EPYC 9755).", "RPBE single point in our DFT code, with a search for lower electronic states, 2 runs (60 to 62 atoms): 66 to 108 s each on 16 vCPUs (AMD EPYC, Intel Xeon 6975P-C).", "HSE06-D3(BJ) single point in our DFT code, with a search for lower electronic states (62 atoms): 24 s on one H100.", "ωB97M-V single point in our DFT code, with a search for lower electronic states (62 atoms): 83 s on one H100.", "rev-vdW-DF2 single point of a molecule in our DFT code, with a search for lower electronic states (2 atoms): 9 s on 8 vCPUs (AMD EPYC).", "RPBE single point of a molecule in our DFT code, with a search for lower electronic states (2 atoms): 5 s on 8 vCPUs (AMD EPYC).", "HSE06-D3(BJ) single point of a molecule in our DFT code, with a search for lower electronic states (2 atoms): 15 s on 8 vCPUs (AMD EPYC).", "ωB97M-V single point of a molecule in our DFT code, with a search for lower electronic states (2 atoms): 31 s on 8 vCPUs (AMD EPYC).", "HSE06-D3(BJ) single point in our DFT code, with a search for lower electronic states (60 atoms): 32 s on one H200.", "ωB97M-V single point in our DFT code, with a search for lower electronic states (60 atoms): 4,059 s on 16 vCPUs (Intel Xeon).", "rev-vdW-DF2 single points on 3 structures in our DFT code, with a search for lower electronic states (62 atoms): 238 s on 16 vCPUs (AMD EPYC).", "RPBE single points on 3 structures in our DFT code, with a search for lower electronic states (62 atoms): 986 s on 16 vCPUs (Intel Xeon).", "HSE06-D3(BJ) single points on 3 structures in our DFT code, with a search for lower electronic states (62 atoms): 76 s on one H100.", "ωB97M-V single points on 3 structures in our DFT code, with a search for lower electronic states (62 atoms): 240 s on one H100.", "r²SCAN+rVV10 force constants by finite differences in our DFT code, 4 runs (60 to 62 atoms): 729 to 1,712 s each on 16 vCPUs (AMD EPYC, Intel Xeon, Intel Xeon 6975P-C).", "r²SCAN+rVV10 force constants by finite differences in our DFT code (2 atoms): 19 s on 8 vCPUs (AMD EPYC)."]}